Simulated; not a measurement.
{"formula": "Rb2MgMnH6", "space_group": "P-3m1", "property": "refractive index and optical absorption", "method": {"name": "r²SCAN by independent particles, moved to HSE06's gap, without excitons, local fields, phonons or spin–orbit coupling", "program": "dft", "known_error": "We have no test on magnets, and in our tests on 54 other crystals with direct gaps over 1.2 eV, it missed the refractive index measured below the gap by 3% on average."}, "notes": ["The onsets share the error of HSE06's gap. In our tests on 44 magnetic insulators of 3d metals, HSE06 missed the measured gap, mostly an edge of absorption, by 0.7 eV on average, and was usually too wide.", "The remaining notes are on the crystal's structure and ground state.", "r²SCAN can choose the wrong magnetic order, or give one to a crystal that really has none."], "caution": "Some of these results are doubtful; see the notes after them.", "structure": {"cell": {"a": 6.038, "c": 4.898}, "sites": [["Rb", "2d", "1/3", "2/3", 0.2873], ["Mg", "1a", 0, 0, 0], ["Mn", "1b", 0, 0, 0.5], ["H", "6i", 0.1311, 0.8689, 0.7061]], "relaxed_in": "r²SCAN", "starting_structure": "a calculated one, made by putting other elements into a structure from the Materials Project or the Crystallography Open Database and relaxing it with the learned potential PET-OMat"}, "values": {"refractive_index_at_long_wavelengths": 1.71, "electronic_permittivity": 2.93, "refractive_index_at_589_nm": 1.76, "refractive_index_at_589_nm_by_polarisation": {"across c": 1.72, "along c": 1.83}, "birefringence_at_long_wavelengths": 0.094, "birefringence_at_589_nm": 0.121, "abbe_number": null, "onset_of_direct_absorption_at_1_per_μm_eV": 3.32, "onset_above_band_gap_eV": 0.59, "onset_of_direct_absorption_at_10_per_μm_eV": 3.38, "direct_absorption_at_589_nm_per_μm": 0, "efficiency_of_an_ideal_solar_cell_0.5_μm_thick_by_direct_absorption_percent": 2.6}, "ground_state": {"method": "r²SCAN", "program": "dft", "energy_above_hull_meV_per_atom": 8, "magnetic_order": "antiferromagnetic"}, "notes_on_the_results": {"notes": ["Every transition is moved up by 1.66 eV, which makes the least direct gap 2.73 eV, as in HSE06. That is also its band gap.", "The transition across r²SCAN's least direct gap is forbidden or nearly so: its Kane energy 2|p|²/m is under 0.01 eV. No transition at that point up to 3.0 eV higher has a mean Kane energy of 1 eV.", "Direct absorption that is under 1 per μm, but can still matter in a thick piece, begins at the least direct gap of 2.73 eV.", "Some polarisation reaches 1 per μm at 3.29 eV, and at 3.50 eV all of them do, a spread of 0.21 eV. By axis, it is first reached at 3.31 eV across c and 3.32 eV along c.", "Up to 10 eV, the mean ε₂, smoothed by 0.1 eV, has peaks of 0.91 at 3.5 eV, 4.4 at 7.0 eV, 3.6 at 7.8 eV and 3.3 at 9.7 eV.", "The mean index rises by 0.0398 from 656 to 486 nm, for an Abbe number of 19.0, which doesn't count, since the crystal absorbs at or near those wavelengths.", "Sunlight (AM1.5G) offers 3.7 mA/cm² above the band gap of 2.73 eV, of which a film 500 nm thick on a mirror, with no reflection at its front, absorbs 1.2. With only the radiative loss of a perfect absorber with that gap, a film's efficiency would be 2.6%. That is as uncertain as the absorption near the edge.", "The shift exceeds the gap that it corrects, so the strength of the absorption near the edge is uncertain. Where that absorption is strong, the index is uncertain too, even at long wavelengths. In a magnet one shift for all transitions is crude, and those within an ion's own shell, which colour many such crystals, are missing. Its magnetic order, with its orbitals, has less symmetry than the given structure, and so adds to any difference between polarisations. Domains, or warmth, would average that part out.", "The order of its spins splits polarisations that the given structure makes alike, so the spread of the onsets is unsure, and the birefringence may owe something to that order.", "The remaining notes are on the crystal's structure and ground state.", "In its magnetic order, a distortion strains the crystal by up to 1.0% and shifts atoms by up to 0.02 Å, which is averaged out in the structure that is given.", "Without a U, the gap in r²SCAN of a compound with moments on an open d shell can be several times too narrow."]}, "run_times": {"this_property": ["HSE06 single point with band energies (20 atoms, 30 k-points, bands at 4 k-points, spin-polarised): 40 s on 16 vCPUs (AMD EPYC).", "r²SCAN single point with independent-particle optics (20 atoms, 144 k-points, 124 bands, k·p interpolation between the k-points, spin-polarised): 35 s on 16 vCPUs (AMD EPYC).", "r²SCAN single point with independent-particle optics (20 atoms, 144 k-points, 1 k-point for the optics, 37 empty bands, spin-polarised): 15 s on 16 vCPUs (AMD EPYC).", "Together these used 24 vCPU-minutes."]}}